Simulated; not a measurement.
{"formula": "La2Zr2O7", "space_group": "C2/m", "property": "point defect", "of": {"defect": "interstitial O"}, "method": {"name": "HSE06 supercell at one k-point, with the atoms held where r²SCAN left them after a search in PBEsol, and corrected for its size", "program": "VASP 6.6.1, with our DFT code for the band gap and the permittivities, and pydefect 0.10.1 for the correction"}, "notes": ["Charges from 0 to −2 were calculated, in a supercell of 55 atoms whose images lie 9.9 Å apart. There, at one mean-value k-point, away from Γ, VASP relaxed nine defect structures with PBEsol, and then, with r²SCAN, the best at each charge that the defect held. A relaxation stops, often at its first step in the second functional, once it is predicted to gain under 4 meV more in the first or 8 meV in the second, and that gain is counted. One that runs out of steps may have up to 50 meV left. The size correction (after Kumagai and Oba) uses a static permittivity of 10.1 to 15.3 by axis.", "Only its likeliest places were calculated, so a lower one may have been missed. Only the nearest neighbours are listed, so longer bonds may be left out.", "The remaining notes are on the crystal's structure and ground state.", "The gap in r²SCAN is typically 20 to 30% too narrow, by our tests."], "caution": "Some of these results are doubtful; see the notes after them.", "values": {"host_band_gap_eV": 5.64, "stable_charges": [0, -2], "further_charges_may_be_stable": true, "transition_levels": [{"charges": "0/-2", "above_valence_band_eV": 2.89, "below_conduction_band_eV": 2.75}]}, "structure": {"cell": {"a": 7.189, "b": 10.04, "c": 5.651, "beta": 100.51}, "sites": [["La", "4g", 0, 0.3072, 0], ["Zr", "4i", 0.2531, 0, 0.4023], ["O", "2c", 0, 0, 0.5], ["O", "4i", 0.4412, 0, 0.7195], ["O", "8j", 0.2327, 0.1642, 0.2057]], "relaxed_in": "r²SCAN", "starting_structure": "a calculated one from the Alexandria database"}, "ground_state": {"method": "r²SCAN", "program": "our DFT code", "energy_above_hull_meV_per_atom": 156, "magnetic_order": "none"}, "notes_on_the_results": {"notes": ["VASP then ran HSE06 on three of the defect's structures and on the perfect cell, with the atoms held. Those are the states that were stable in r²SCAN or might become so, and the hybrid hasn't tested any other charge. The valence-band top is the perfect cell's highest level, moved by r²SCAN's step from its k-point to the true top, and the gap of 5.6 eV is HSE06's by our DFT code.", "As the Fermi level rises through the gap, the defect's charge goes from 0 to −2. (0/−2) lies 2.89 eV above the valence-band top and 2.75 eV below the conduction-band bottom. It takes more than one electron at once, but there the charge −1 lies 0.08 eV higher, so near that a negative U isn't shown. No positive state was found to be stable in the gap.", "Counting from the valence-band top, the study from r²SCAN's energies, in the same gap, has (0/−2) at 2.69 eV.", "At a charge of −2, it has 2 Zr at 2.12 to 2.46 Å and 1 La at 2.50 Å, and one O atom has moved 1.0 Å away from it. At a charge of 0, it has 1 O at 1.54 Å.", "At a charge of 0, HSE06 leaves a force of 1.1 eV/Å, net of any in the perfect cell, on an atom, so that state might gain up to some tenths of an eV by relaxing.", "Much of the conduction-band bottom lies on La, whose 4f levels r²SCAN misplaces, so the defect's levels are less sure than usual. No run was made at a positive charge, since the search stops where PBEsol shows no level of the defect's own for more holes, so such a state isn't ruled out.", "HSE06 often makes so wide a gap too narrow, by a few tenths of an eV or, in the widest, by over 2 eV, so levels may lie further from one edge or both than is given, and one just inside the true gap may be missed.", "The remaining notes are on the crystal's structure and ground state.", "The crystal lies 156 meV per atom above another structure of this formula, a measured one (COD 2002248) in space group Fd-3m."], "on_the_method": {"known_error": "This sort of defect wasn't checked systematically, but donors' levels deeper than 0.1 eV were 0.3 eV from measured ones on average, and anion vacancies' 0.5 eV."}}, "run_times": {"this_property": ["Our DFT code, r²SCAN single point (11 atoms, 48 k-points): 8 s on 4 vCPUs (AMD EPYC).", "Our DFT code, HSE06 single point with band energies (11 atoms, 30 k-points, bands at 3 k-points): 62 s on 16 vCPUs (AMD EPYC).", "Our DFT code, r²SCAN single point with band energies (11 atoms, 80 k-points, bands at 4 k-points): 9 s on 4 vCPUs (AMD EPYC).", "Our DFT code, r²SCAN DFPT Γ-point phonons, permittivity and Born charges with their ground state (11 atoms, 48 k-points, further k-points of its own for the field's response): 24 s on 16 vCPUs (AMD EPYC).", "pydefect, finite-size charge corrections, 8 runs: 2 to 3 s each on 4 vCPUs (AMD EPYC), summing to 21 s.", "Its runs, timed or not, include those on the perfect crystal, and the semilocal search for the defect's structures."]}}